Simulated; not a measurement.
{"formula": "NiAl", "space_group": "Pm-3m", "property": "vacancy", "of": {"defect": "Ni vacancy", "charge": 0}, "method": {"name": "r²SCAN supercell, relaxed in a fixed cell", "program": "dft", "known_error": "In 25 pure metals the vacancy's energy was 0.3 eV from the measured one on average and up to 1.1 eV off; no alloy or metallic compound was checked, and of magnetic compounds only two oxides, whose O vacancies were 0.3 and 0.9 eV too high."}, "notes": ["It is in a supercell of 64 atoms that repeats every 9.9 Å.", "In the compound the chemical potential of Ni is at most its element's, and wherever it is lower, the vacancy costs less by as much."], "caution": "The crystal's structure or ground state is in some doubt; see the notes after the results.", "structure": {"cell": {"a": 2.863}, "sites": [["Ni", "1a", 0, 0, 0], ["Al", "1b", 0.5, 0.5, 0.5]], "relaxed_in": "r²SCAN", "starting_structure": "a measured one from the Crystallography Open Database"}, "values": {"formation_energy_with_its_atom_put_in_its_element_eV": 1.04, "the_same_with_no_atom_moved_eV": 1.19, "element_as": "ferromagnetic fcc Ni (space group Fm-3m)", "change_of_net_moment_muB": 0.0}, "ground_state": {"method": "r²SCAN", "program": "dft", "energy_above_hull_meV_per_atom": 0, "magnetic_order": "none"}, "notes_on_the_results": {"notes": ["Relaxing moves the nearest atoms: 8 Al by 0.06 Å inwards on average; 6 Ni by 0.04 Å outwards on average.", "A learned potential (PET-OMat) gave DFT its first guess, and found no other low minimum by pushing the atoms around this vacancy.", "The remaining notes are on the crystal's structure and ground state.", "Learned potentials relaxed some other structures of this formula and put them higher, and DFT didn't calculate them, so one may still be lower."]}, "run_times": {"this_property": ["The learned potential PET-OMat, relaxations of a supercell with a vacancy (63 atoms, 1 defect position): 26 s on 16 vCPUs (AMD EPYC).", "r²SCAN relaxation in a fixed cell, 2 runs (3×3×3 k-mesh): 45 s (64 atoms, 4 steps) and 51 s (63 atoms, 3 steps) on 16 vCPUs.", "r²SCAN single point, 3 runs (63 atoms): from 37 s to 40 s (both of those: 3×3×3 k-mesh, spin-polarised) on 16 vCPUs (AMD EPYC), summing to 1.9 min.", "r²SCAN single point, 3 runs: from 2 s (2 atoms, 864 k-points) to 41 s (63 atoms, 3×3×3 k-mesh) on 4 vCPUs (AMD EPYC), summing to 48 s.", "Together these used 67 vCPU-minutes.", "Its runs, timed or not, include those on the perfect crystal, but not any shared ones behind its element's energy."]}}